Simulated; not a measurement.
{"formula": "NaYTe4O10", "space_group": "P4_2/nbc", "property": "spin–orbit splittings at the band edges", "method": {"name": "r²SCAN with spin–orbit coupling", "program": "dft", "known_error": "In our tests on 11 semiconductors with no atom heavier than tellurium, r²SCAN's split-off energies were typically 5% under the measured ones (in Carrier and Wei, arXiv:cond-mat/0403409), while its gaps are usually too narrow, and its spin splittings have had only one test against measurement (Sakano et al., arXiv:1205.3005)."}, "notes": ["The bands, and so the gap, were made self-consistent with spin–orbit coupling, with no atom moved.", "The crystal has an inversion, which with time reversal keeps every level twofold, so no band's spins are split.", "Coordinates of k are in the reciprocal axes of the conventional cell.", "The remaining notes are on the crystal's structure and ground state.", "The gap in r²SCAN is typically 20 to 30% too narrow, by our tests."], "values": {"r²SCAN_gap_without_the_coupling_eV": 3.74, "r²SCAN_gap_with_the_coupling_eV": 3.69, "valence_top_at": "near k = (0, 0, 0.25)", "conduction_bottom_at": "Γ", "valence_spin_splitting_meV": 0, "valence_spin_splitting_coefficient_α_eV_Å": 0, "conduction_spin_splitting_meV": 0, "conduction_spin_splitting_coefficient_α_eV_Å": 0}, "structure": {"origin_choice": 2, "cell": {"a": 8.987, "c": 13.429}, "sites": [["Na", "4c", 0.25, 0.25, 0.25], ["Y", "4a", 0.25, 0.25, 0], ["Te", "16k", 0.0343, 0.5574, 0.1208], ["O", "8j", 0.5473, 0.5473, 0.25], ["O", "16k", 0.0299, 0.1245, 0.9477], ["O", "16k", 0.0936, 0.1695, 0.3716]], "relaxed_in": "r²SCAN", "starting_structure": "a measured one from the Crystallography Open Database"}, "ground_state": {"method": "r²SCAN", "program": "dft", "energy_above_hull_meV_per_atom": 0, "magnetic_order": "none"}, "notes_on_the_results": {"notes": ["Without the coupling, neither edge is a threefold level that lies clear of the other bands, so no split-off energy is given."]}, "run_times": {"this_property": ["r²SCAN+SOC single point with band energies (64 atoms, 8 k-points, with a search for the band edges over many further k-points): 58 s on 16 vCPUs (AMD EPYC)."]}}